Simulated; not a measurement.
{"material": "VSi₂ on GaN(000-1)", "family": "contacts to nitride semiconductors", "design": {"semiconductor": "GaN", "face": "(000-1)", "contact": "VSi2"}, "name": "VSi₂ on GaN(000-1)", "semiconductor": "GaN", "semiconductor_face": "(000-1)", "contact": "VSi2", "contact_structure": "CrSi₂ type", "contact_space_group": "P6_222", "spin": "none, so any magnetic order is left out", "terminating_element": null, "segregated_element": null, "method": "Periodic cells of alternating semiconductor and contact, each with two interfaces and its own orientation of the contact, which takes the strain. The learned potential PET-MAD chose each cell's endings and arrangement. Our DFT code then relaxed all but the semiconductor's middle in r²SCAN (PAW, 480 eV). A barrier joins r²SCAN's Fermi level to the bulk's HSE06 band edges through the electrostatic potential in that middle, with spin–orbit coupling in the valence edge. It is the named face's, and the interface energy is the mean of that face's and the opposite one's. The interface energy is against the bulk semiconductor and the strained contact, whose strain energy is the learned potential's, at the chemical potentials given, which are in the middle of any range that is left free, and against the pure element for any added atoms. That with no reservoir has each cell at the potentials that favour it least, of those that the two crystals allow. A relaxation has settled once its forces are under 0.12 eV/Å and the next step promises under 0.03 eV, or once they are under 0.35 eV/Å and two steps have gained under 0.03 eV.", "check_against_measurements": {"summary": "This method failed its comparison with measurements on such contacts. Against published electron barriers of 13 contacts on GaN and AlN, it was 1.16 eV off (root mean square), though studies of n-type and p-type layers differ by more than that among themselves. Within one study, the difference between two contacts was 1.00 eV off, which is worse than the 0.42 eV of predicting none. AlGaN₂, BN, most compounds and interface energies are unchecked. That comparison came before the search was made to favour stoichiometric faces, and a rerun of most of its cases was still worse than predicting none. The calculated gaps of GaN and AlN are 3.15 and 5.61 eV, against a measured 3.43 (Liu et al., MRS Proceedings) and 6.02 (Physical Review B 82, 075208, 2010). So these values are this method's, and aren't known to be a real contact's.", "properties": {}}, "notes": ["on this polar face the barrier is rough, as the potential's slope in the semiconductor's middle is followed in a straight line to the face", "every interface is clean and at 0 K; the search lets the outer 3 to 4 Å of each crystal mix, which for a reactive metal can take up most or all of the contact, as that may be only 11 Å thick", "the search is short and can miss the lowest arrangement, and the barriers have no image lowering or band bending", "the k-mesh is shifted to leave out the zone's centre, so states at a band's very edge aren't sampled; a negative barrier means that the Fermi level lies in the band, and its size is rough", "VASP supplied the band edges' small steps from the k-mesh to the true extrema, and the spin–orbit shift", "in choosing the cells, any more or less N than a stoichiometric face has was priced at whichever end of the semiconductor's range of chemical potentials favours it least", "the search could add or remove outer atoms, so the element that meets the contact needn't be the one that usually ends this face"], "caution": "Some of these results are doubtful; see the notes after them.", "electron_barrier_eV": 0.17, "hole_barrier_eV": 2.98, "hse06_band_gap_eV": 3.15, "interface_energy_J_per_m2": 2.45, "interface_energy_with_no_reservoir_J_per_m2": 2.5, "values_are": "means over the cells", "cells_without_a_result": 0, "barrier_standard_error_eV": 0.19, "barrier_standard_error_is": "from the 0.27 eV by which such a contact's cells usually scatter", "chemical_potentials_against_the_elements_eV": {"Ga": -0.65, "N": -0.65, "V": -0.7, "Si": -0.35}, "cells": [{"contact_face": "(0001)", "contact_strains_percent": [-6.9, -6.9], "area_angstrom2": 61.6, "formula": "Ga63N63Si61V30", "electron_barrier_eV": 0.14, "hole_barrier_eV": 3.01, "interface_energy_J_per_m2": 2.49, "rough_electron_barrier_at_the_opposite_face_eV": 1.23, "k_mesh": [4, 4, 1], "largest_force_eV_per_angstrom": 0.101, "relaxation_settled": true, "thickest_mixed_layer_angstrom": 0.0, "contact_atoms": 91, "contact_atoms_over_3.6_angstrom_from_the_semiconductors": 72, "structure_from_the_learned_potential": {"lattice_angstrom": [[6.377, 5.523, 0.0], [-7.971, 2.761, 0.0], [5.997, 0.532, 40.938]], "species": ["Si", "Si", "Si", "Si", "V", "V", "Si", "Si", "V", "V", "Si", "Si", "V", "V", "V", "Si", "Si", "Si", "Si", "Si", "Si", "Si", "Si", "V", "N", "Ga", "Ga", "Ga", "Ga", "Ga", "Ga", "Ga", "N", "N", "N", "N", "N", "N", "Ga", "Ga", "Ga", "Ga", "Ga", "Ga", "Ga", "N", "N", "N", "N", "N", "N", "N", "Ga", "Ga", "Ga", "Ga", "Ga", "Ga", "Ga", "N", "N", "N", "N", "N", "N", "N", "Ga", "Ga", "Ga", "Ga", "Ga", "Ga", "Ga", "N", "N", "N", "N", "N", "N", "N", "Ga", "Ga", "Ga", "Ga", "Ga", "Ga", "Ga", "N", "N", "N", "N", "N", "N", "N", "Ga", "Ga", "Ga", "Ga", "Ga", "Ga", "Ga", "N", "N", "N", "N", "N", "N", "N", "Ga", "Ga", "Ga", "Ga", "Ga", "Ga", "Ga", "N", "N", "N", "N", "N", "N", "N", "Ga", "Ga", "Ga", "Ga", "Ga", "Ga", "Ga", "N", "N", "N", "N", "N", "N", "N", "Ga", "Ga", "Ga", "Ga", "Ga", "Ga", "Ga", "N", "N", "N", "N", "N", "N", "N", "Si", "Si", "Si", "Si", "V", "Si", "V", "Si", "Si", "V", "V", "Si", "Si", "V", "Si", "Si", "V", "Si", "Si", "Si", "Si", "Si", "Si", "Si", "Si", "Si", "Si", "V", "V", "V", "V", "Si", "Si", "Si", "Si", "V", "V", "V", "V", "Si", "Si", "Si", "Si", "Si", "Si", "Si", "Si", "V", "V", "V", "V", "Si", "Si", "Si", "Si", "Si", "Si", "Si", "Si", "Si", "Si", "Si", "Si", "V", "V", "V", "V"], "cartesian_positions_angstrom": [[-6.888, 3.553, -15.449], [-1.28, 6.711, -15.438], [-2.891, 2.159, -15.418], [2.705, 5.341, -15.415], [5.091, 5.834, -15.428], [1.894, 3.067, -15.419], [-4.465, 3.966, -15.431], [-3.696, 6.307, -15.434], [-2.087, 4.44, -15.417], [1.098, 7.2, -15.406], [0.281, 4.899, -15.348], [-0.476, 2.606, -15.35], [-0.9, 7.892, -13.365], [3.103, 6.512, -13.302], [-4.076, 5.14, -13.33], [1.508, 1.901, -13.244], [-2.487, 3.291, -13.227], [0.7, 6.062, -13.198], [2.314, 4.233, -13.198], [-1.709, 5.598, -13.171], [-0.872, 1.424, -13.176], [4.694, 4.671, -13.203], [-4.88, 2.841, -13.179], [-0.086, 3.75, -13.047], [0.009, 3.671, -10.135], [1.644, 2.768, -10.726], [-1.588, 8.272, -10.768], [3.201, 5.549, -10.738], [-3.2, 5.496, -10.755], [-1.602, 2.741, -10.689], [-0.022, 5.534, -10.674], [-4.786, 2.731, -10.641], [-6.367, 3.693, -10.064], [3.199, 3.703, -10.056], [-1.613, 6.427, -10.055], [-3.186, 3.655, -10.044], [-1.569, 0.922, -10.044], [1.576, 6.421, -10.026], [3.194, 3.688, -8.094], [-6.378, 3.681, -8.094], [-1.604, 6.438, -8.094], [-1.583, 0.914, -8.087], [-3.187, 3.677, -8.078], [1.595, 6.433, -8.064], [0.003, 3.675, -8.092], [-0.008, 5.511, -7.471], [-1.587, 2.758, -7.469], [1.595, 2.763, -7.477], [-4.785, 2.758, -7.464], [-3.195, 5.517, -7.463], [-1.587, 8.275, -7.465], [3.196, 5.523, -7.458], [-4.783, 2.761, -5.5], [-3.189, 5.522, -5.503], [-1.59, 2.759, -5.503], [-0.003, 5.519, -5.503], [0.004, -0.002, -5.504], [1.596, 2.762, -5.508], [3.192, 5.522, -5.5], [-6.376, 3.683, -4.876], [3.188, 3.68, -4.875], [-3.186, 3.678, -4.877], [-1.594, 6.441, -4.875], [-1.591, 0.919, -4.875], [0.002, 3.679, -4.876], [1.592, 6.44, -4.878], [-6.377, 3.682, -2.917], [3.188, 3.682, -2.917], [-3.188, 3.682, -2.917], [-1.594, 6.443, -2.917], [-1.594, 0.92, -2.917], [0.0, 3.682, -2.917], [1.594, 6.443, -2.917], [-4.783, 2.761, -2.277], [-3.188, 5.522, -2.277], [-1.594, 2.761, -2.277], [0.0, 5.522, -2.277], [0.0, 0.0, -2.277], [1.594, 2.761, -2.277], [3.188, 5.522, -2.277], [-4.783, 2.761, -0.32], [-3.188, 5.522, -0.32], [-1.594, 2.761, -0.32], [0.0, 5.522, -0.32], [0.0, 0.0, -0.32], [1.594, 2.761, -0.32], [3.188, 5.522, -0.32], [-6.377, 3.682, 0.32], [3.188, 3.682, 0.32], [-3.188, 3.682, 0.32], [-1.594, 6.443, 0.32], [-1.594, 0.92, 0.32], [0.0, 3.682, 0.32], [1.594, 6.443, 0.32], [-6.377, 3.682, 2.277], [3.188, 3.682, 2.277], [-3.188, 3.682, 2.277], [-1.594, 6.443, 2.277], [-1.594, 0.92, 2.277], [0.0, 3.682, 2.277], [1.594, 6.443, 2.277], [-4.783, 2.761, 2.917], [-3.188, 5.522, 2.917], [-1.594, 2.761, 2.917], [0.0, 5.522, 2.917], [0.0, 0.0, 2.917], [1.594, 2.761, 2.917], [3.188, 5.522, 2.917], [-4.786, 2.766, 4.863], [-3.185, 5.531, 4.862], [-1.591, 2.759, 4.859], [0.0, 5.526, 4.857], [0.001, 0.004, 4.854], [1.595, 2.765, 4.853], [3.19, 5.521, 4.854], [-6.387, 3.692, 5.523], [3.181, 3.683, 5.521], [-3.184, 3.685, 5.499], [-1.588, 6.454, 5.523], [-1.595, 0.913, 5.521], [0.005, 3.684, 5.514], [1.598, 6.439, 5.508], [1.602, 6.429, 7.438], [0.017, 3.682, 7.445], [-3.181, 3.692, 7.429], [-1.59, 0.902, 7.455], [-6.405, 3.702, 7.459], [3.174, 3.685, 7.458], [-1.586, 6.468, 7.461], [-4.802, 2.761, 8.027], [-3.189, 5.543, 8.065], [-1.575, 2.75, 8.067], [0.004, 5.519, 8.111], [3.195, 5.519, 8.148], [1.588, 2.768, 8.185], [-0.005, 0.016, 8.189], [-4.772, 2.763, 9.923], [-1.587, 2.767, 9.976], [-3.209, 5.528, 9.982], [0.008, 5.536, 10.036], [3.202, 5.469, 10.094], [1.603, 2.779, 10.148], [-0.011, 0.024, 10.156], [-3.186, 3.678, 10.478], [1.6, 6.447, 10.66], [-1.589, 6.452, 10.686], [3.207, 3.659, 10.804], [-6.363, 3.672, 10.785], [-0.014, 3.695, 10.789], [-1.61, 0.963, 10.83], [1.806, 6.887, 12.397], [-1.846, 5.978, 12.414], [-5.65, 3.525, 12.435], [-0.645, 3.935, 12.464], [-3.216, 3.691, 12.476], [-2.172, 1.475, 12.477], [-4.291, 5.828, 12.685], [1.112, 3.371, 14.448], [0.299, 7.507, 14.493], [-1.276, 2.883, 14.551], [1.929, 5.671, 14.585], [4.368, 6.087, 14.623], [0.342, 1.061, 14.645], [-2.064, 7.032, 14.67], [-2.86, 4.789, 14.665], [-0.463, 5.233, 14.652], [-5.261, 4.313, 14.678], [-3.694, 2.46, 14.69], [3.502, 3.878, 14.866], [-1.273, 6.103, 16.831], [2.673, 4.763, 16.9], [-4.475, 3.35, 16.846], [-0.484, 1.97, 16.814], [1.912, 2.484, 16.816], [-2.047, 3.832, 16.808], [5.114, 5.227, 16.844], [1.113, 6.618, 16.764], [-6.853, 2.915, 16.841], [-2.865, 1.528, 16.81], [-3.657, 5.662, 16.878], [0.326, 4.283, 16.819], [6.286, 5.457, 19.006], [2.294, 6.833, 18.983], [3.089, 2.693, 19.011], [-0.89, 4.072, 18.994], [0.717, 2.216, 19.009], [-3.264, 3.596, 19.002], [3.907, 4.979, 19.019], [-0.074, 6.359, 19.001], [-5.644, 3.118, 19.008], [-1.66, 1.738, 19.004], [-2.447, 5.88, 19.02], [1.52, 4.496, 19.03], [0.301, 1.058, 21.178], [-3.685, 2.438, 21.164], [3.49, 3.819, 21.18], [-0.497, 5.203, 21.172], [-2.068, 7.047, 21.179], [1.917, 5.667, 21.178], [-5.257, 4.285, 21.177], [-1.271, 2.906, 21.178], [0.344, 7.512, 21.178], [4.333, 6.13, 21.183], [-2.844, 4.749, 21.18], [1.142, 3.366, 21.184], [-1.283, 6.105, 23.356], [2.709, 4.723, 23.343], [-4.467, 3.344, 23.344], [-0.479, 1.962, 23.351], [1.924, 2.463, 23.353], [-2.063, 3.847, 23.344], [5.117, 5.226, 23.36], [1.125, 6.608, 23.342], [-6.853, 2.905, 23.352], [-2.866, 1.524, 23.342], [-3.663, 5.666, 23.35], [0.323, 4.285, 23.341]]}, "structure_relaxed_in_r2scan": {"lattice_angstrom": [[6.377, 5.523, 0.0], [-7.971, 2.761, 0.0], [5.992, 0.544, 40.954]], "species": ["Si", "Si", "Si", "Si", "V", "V", "Si", "Si", "V", "V", "Si", "Si", "V", "V", "V", "Si", "Si", "Si", "Si", "Si", "Si", "Si", "Si", "V", "N", "Ga", "Ga", "Ga", "Ga", "Ga", "Ga", "Ga", "N", "N", "N", "N", "N", "N", "Ga", "Ga", "Ga", "Ga", "Ga", "Ga", "Ga", "N", "N", "N", "N", "N", "N", "N", "Ga", "Ga", "Ga", "Ga", "Ga", "Ga", "Ga", "N", "N", "N", "N", "N", "N", "N", "Ga", "Ga", "Ga", "Ga", "Ga", "Ga", "Ga", "N", "N", "N", "N", "N", "N", "N", "Ga", "Ga", "Ga", "Ga", "Ga", "Ga", "Ga", "N", "N", "N", "N", "N", "N", "N", "Ga", "Ga", "Ga", "Ga", "Ga", "Ga", "Ga", "N", "N", "N", "N", "N", "N", "N", "Ga", "Ga", "Ga", "Ga", "Ga", "Ga", "Ga", "N", "N", "N", "N", "N", "N", "N", "Ga", "Ga", "Ga", "Ga", "Ga", "Ga", "Ga", "N", "N", "N", "N", "N", "N", "N", "Ga", "Ga", "Ga", "Ga", "Ga", "Ga", "Ga", "N", "N", "N", "N", "N", "N", "N", "Si", "Si", "Si", "Si", "V", "Si", "V", "Si", "Si", "V", "V", "Si", "Si", "V", "Si", "Si", "V", "Si", "Si", "Si", "Si", "Si", "Si", "Si", "Si", "Si", "Si", "V", "V", "V", "V", "Si", "Si", "Si", "Si", "V", "V", "V", "V", "Si", "Si", "Si", "Si", "Si", "Si", "Si", "Si", "V", "V", "V", "V", "Si", "Si", "Si", "Si", "Si", "Si", "Si", "Si", "Si", "Si", "Si", "Si", "V", "V", "V", "V"], "cartesian_positions_angstrom": [[-6.928, 3.52, -15.512], [-1.309, 6.678, -15.52], [-2.929, 2.137, -15.466], [2.669, 5.324, -15.526], [5.051, 5.792, -15.492], [1.854, 3.031, -15.502], [-4.508, 3.939, -15.46], [-3.738, 6.268, -15.477], [-2.138, 4.412, -15.503], [1.063, 7.174, -15.439], [0.253, 4.88, -15.386], [-0.526, 2.582, -15.459], [-0.979, 7.863, -13.468], [3.045, 6.482, -13.378], [-4.15, 5.139, -13.341], [1.438, 1.868, -13.325], [-2.532, 3.283, -13.267], [0.625, 6.039, -13.135], [2.222, 4.246, -13.414], [-1.771, 5.575, -13.364], [-0.962, 1.41, -13.292], [4.624, 4.664, -13.182], [-4.954, 2.806, -13.165], [-0.157, 3.732, -13.106], [0.043, 3.676, -10.068], [1.655, 2.757, -10.718], [-1.578, 8.267, -10.823], [3.209, 5.587, -10.802], [-3.213, 5.498, -10.81], [-1.572, 2.781, -10.69], [0.015, 5.534, -10.672], [-4.762, 2.722, -10.626], [-6.363, 3.684, -10.058], [3.2, 3.73, -10.072], [-1.613, 6.419, -10.079], [-3.172, 3.67, -10.029], [-1.548, 0.939, -10.059], [1.6, 6.426, -9.986], [3.2, 3.7, -8.122], [-6.376, 3.683, -8.102], [-1.602, 6.441, -8.126], [-1.577, 0.922, -8.117], [-3.178, 3.687, -8.084], [1.604, 6.436, -8.06], [0.015, 3.681, -8.084], [-0.007, 5.52, -7.456], [-1.58, 2.763, -7.458], [1.609, 2.766, -7.463], [-4.778, 2.767, -7.451], [-3.19, 5.529, -7.461], [-1.585, 8.278, -7.464], [3.209, 5.528, -7.448], [-4.78, 2.765, -5.504], [-3.186, 5.527, -5.512], [-1.588, 2.76, -5.507], [-0.003, 5.523, -5.505], [0.004, -0.002, -5.514], [1.602, 2.764, -5.51], [3.198, 5.523, -5.505], [-6.375, 3.684, -4.867], [3.192, 3.683, -4.864], [-3.183, 3.684, -4.867], [-1.593, 6.445, -4.865], [-1.587, 0.922, -4.864], [0.006, 3.682, -4.866], [1.597, 6.443, -4.868], [-6.377, 3.682, -2.917], [3.188, 3.682, -2.917], [-3.188, 3.682, -2.917], [-1.594, 6.443, -2.917], [-1.594, 0.92, -2.917], [0.0, 3.682, -2.917], [1.594, 6.443, -2.917], [-4.783, 2.761, -2.277], [-3.188, 5.522, -2.277], [-1.594, 2.761, -2.277], [0.0, 5.522, -2.277], [0.0, 0.0, -2.277], [1.594, 2.761, -2.277], [3.188, 5.522, -2.277], [-4.783, 2.761, -0.32], [-3.188, 5.522, -0.32], [-1.594, 2.761, -0.32], [0.0, 5.522, -0.32], [0.0, 0.0, -0.32], [1.594, 2.761, -0.32], [3.188, 5.522, -0.32], [-6.377, 3.682, 0.32], [3.188, 3.682, 0.32], [-3.188, 3.682, 0.32], [-1.594, 6.443, 0.32], [-1.594, 0.92, 0.32], [0.0, 3.682, 0.32], [1.594, 6.443, 0.32], [-6.377, 3.682, 2.277], [3.188, 3.682, 2.277], [-3.188, 3.682, 2.277], [-1.594, 6.443, 2.277], [-1.594, 0.92, 2.277], [0.0, 3.682, 2.277], [1.594, 6.443, 2.277], [-4.783, 2.761, 2.917], [-3.188, 5.522, 2.917], [-1.594, 2.761, 2.917], [0.0, 5.522, 2.917], [0.0, 0.0, 2.917], [1.594, 2.761, 2.917], [3.188, 5.522, 2.917], [-4.775, 2.769, 4.871], [-3.175, 5.533, 4.87], [-1.581, 2.761, 4.865], [0.01, 5.529, 4.864], [0.011, 0.007, 4.861], [1.605, 2.767, 4.859], [3.2, 5.522, 4.862], [-6.375, 3.694, 5.518], [3.193, 3.686, 5.518], [-3.171, 3.688, 5.498], [-1.577, 6.458, 5.518], [-1.582, 0.918, 5.517], [0.016, 3.687, 5.506], [1.61, 6.443, 5.502], [1.624, 6.438, 7.443], [0.038, 3.688, 7.448], [-3.155, 3.7, 7.44], [-1.566, 0.91, 7.464], [-6.385, 3.708, 7.468], [3.2, 3.688, 7.468], [-1.57, 6.474, 7.471], [-4.776, 2.773, 8.016], [-3.165, 5.545, 8.063], [-1.549, 2.759, 8.066], [0.026, 5.526, 8.093], [3.217, 5.527, 8.132], [1.609, 2.776, 8.171], [0.019, 0.022, 8.184], [-4.732, 2.776, 9.924], [-1.541, 2.773, 9.993], [-3.18, 5.524, 10.016], [0.033, 5.552, 10.028], [3.223, 5.477, 10.095], [1.631, 2.798, 10.154], [0.015, 0.029, 10.174], [-3.138, 3.667, 10.478], [1.621, 6.467, 10.624], [-1.557, 6.457, 10.668], [3.237, 3.666, 10.771], [-6.326, 3.684, 10.765], [0.014, 3.726, 10.789], [-1.589, 0.968, 10.816], [1.836, 6.886, 12.38], [-1.837, 6.001, 12.423], [-5.635, 3.544, 12.438], [-0.44, 4.05, 12.536], [-3.204, 3.695, 12.495], [-2.175, 1.438, 12.491], [-4.282, 5.828, 12.701], [1.045, 3.322, 14.422], [0.2, 7.5, 14.377], [-1.356, 2.87, 14.471], [1.843, 5.633, 14.491], [4.27, 6.074, 14.66], [0.268, 1.027, 14.638], [-2.145, 7.02, 14.653], [-2.927, 4.778, 14.675], [-0.537, 5.239, 14.701], [-5.315, 4.287, 14.684], [-3.774, 2.413, 14.639], [3.428, 3.841, 14.87], [-1.323, 6.101, 16.841], [2.63, 4.766, 16.886], [-4.519, 3.332, 16.821], [-0.529, 1.965, 16.774], [1.863, 2.48, 16.79], [-2.098, 3.806, 16.782], [5.065, 5.216, 16.835], [1.062, 6.599, 16.716], [-6.897, 2.904, 16.818], [-2.918, 1.517, 16.811], [-3.705, 5.646, 16.888], [0.279, 4.27, 16.792], [6.242, 5.436, 18.981], [2.246, 6.81, 18.958], [3.04, 2.676, 18.986], [-0.937, 4.046, 18.966], [0.667, 2.194, 19.001], [-3.316, 3.58, 18.997], [3.86, 4.96, 19.032], [-0.123, 6.338, 19.001], [-5.698, 3.1, 18.978], [-1.709, 1.721, 18.974], [-2.5, 5.863, 19.007], [1.466, 4.48, 19.0], [0.256, 1.042, 21.142], [-3.727, 2.418, 21.133], [3.44, 3.804, 21.155], [-0.541, 5.185, 21.142], [-2.12, 7.032, 21.147], [1.87, 5.65, 21.154], [-5.307, 4.266, 21.139], [-1.32, 2.889, 21.154], [0.293, 7.494, 21.149], [4.281, 6.117, 21.161], [-2.898, 4.729, 21.147], [1.087, 3.349, 21.155], [-1.333, 6.1, 23.306], [2.661, 4.709, 23.315], [-4.514, 3.335, 23.288], [-0.518, 1.957, 23.309], [1.877, 2.443, 23.322], [-2.111, 3.829, 23.31], [5.076, 5.207, 23.325], [1.076, 6.591, 23.314], [-6.9, 2.894, 23.292], [-2.912, 1.508, 23.304], [-3.711, 5.648, 23.292], [0.274, 4.273, 23.3]]}}, {"contact_face": "(0001)", "contact_strains_percent": [-6.9, -6.9], "area_angstrom2": 61.6, "formula": "Ga63N63Si53V26", "electron_barrier_eV": 0.2, "hole_barrier_eV": 2.95, "interface_energy_J_per_m2": 2.42, "rough_electron_barrier_at_the_opposite_face_eV": 1.36, "k_mesh": [4, 4, 1], "largest_force_eV_per_angstrom": 0.117, "relaxation_settled": true, "thickest_mixed_layer_angstrom": 0.0, "contact_atoms": 79, "contact_atoms_over_3.6_angstrom_from_the_semiconductors": 60, "structure_from_the_learned_potential": {"lattice_angstrom": [[-7.971, -2.761, 0.0], [-1.594, -8.284, 0.0], [-1.284, 2.666, 38.769]], "species": ["Si", "Si", "Si", "V", "Si", "V", "Si", "Si", "V", "V", "Si", "Si", "V", "V", "V", "Si", "Si", "Si", "Si", "Si", "Si", "Si", "Si", "V", "N", "Ga", "Ga", "Ga", "Ga", "Ga", "Ga", "Ga", "N", "N", "N", "N", "N", "N", "Ga", "Ga", "Ga", "Ga", "Ga", "Ga", "Ga", "N", "N", "N", "N", "N", "N", "N", "Ga", "Ga", "Ga", "Ga", "Ga", "Ga", "Ga", "N", "N", "N", "N", "N", "N", "N", "Ga", "Ga", "Ga", "Ga", "Ga", "Ga", "Ga", "N", "N", "N", "N", "N", "N", "N", "Ga", "Ga", "Ga", "Ga", "Ga", "Ga", "Ga", "N", "N", "N", "N", "N", "N", "N", "Ga", "Ga", "Ga", "Ga", "Ga", "Ga", "Ga", "N", "N", "N", "N", "N", "N", "N", "Ga", "Ga", "Ga", "Ga", "Ga", "Ga", "Ga", "N", "N", "N", "N", "N", "N", "N", "Ga", "Ga", "Ga", "Ga", "Ga", "Ga", "Ga", "N", "N", "N", "N", "N", "N", "N", "Ga", "Ga", "Ga", "Ga", "Ga", "Ga", "Ga", "N", "N", "N", "N", "N", "N", "N", "Si", "Si", "Si", "Si", "Si", "V", "V", "Si", "Si", "V", "Si", "V", "V", "V", "Si", "Si", "Si", "Si", "Si", "Si", "Si", "Si", "Si", "Si", "Si", "Si", "Si", "V", "V", "V", "V", "Si", "Si", "Si", "Si", "V", "V", "V", "V", "Si", "Si", "Si", "Si", "Si", "Si", "Si", "Si", "Si", "Si", "Si", "Si", "V", "V", "V", "V"], "cartesian_positions_angstrom": [[-6.492, -6.884, -15.45], [-4.892, -4.988, -15.436], [-1.699, -1.365, -15.422], [-7.293, -4.568, -15.425], [-5.692, -2.739, -15.434], [-8.09, -8.693, -15.416], [-5.699, -9.141, -15.425], [-1.711, -7.747, -15.411], [-3.303, -3.179, -15.412], [-4.097, -7.315, -15.407], [-2.484, -5.48, -15.354], [-0.932, -3.63, -15.343], [-5.698, -5.925, -13.365], [-4.904, -1.8, -13.325], [-0.908, -0.42, -13.3], [-7.271, -7.772, -13.236], [-2.508, -2.251, -13.225], [-8.891, -9.636, -13.205], [-3.314, -6.391, -13.203], [-8.053, -5.476, -13.175], [-4.117, -4.077, -13.168], [-6.49, -3.632, -13.201], [-4.906, -8.234, -13.178], [-1.702, -4.563, -13.041], [-1.586, -4.61, -10.14], [-6.368, -5.53, -10.767], [-7.954, -8.339, -10.726], [-4.769, -2.743, -10.749], [-0.02, -0.03, -10.74], [-1.585, -2.746, -10.685], [-4.762, -8.271, -10.641], [-3.214, -5.516, -10.679], [-6.386, -7.385, -10.063], [-7.989, -10.151, -10.055], [-4.784, -4.584, -10.056], [-3.168, -1.836, -10.041], [-7.962, -4.63, -10.041], [-3.183, -7.341, -10.026], [-7.977, -10.137, -8.094], [-6.381, -7.367, -8.093], [-4.787, -4.595, -8.094], [-7.962, -4.612, -8.086], [-3.186, -1.844, -8.076], [-3.183, -7.363, -8.064], [-1.59, -4.607, -8.094], [-3.186, -5.514, -7.472], [-1.591, -2.773, -7.47], [-7.976, -8.291, -7.476], [-4.785, -8.285, -7.463], [-4.785, -2.759, -7.463], [-6.369, -5.53, -7.464], [-7.972, -2.773, -7.458], [-7.972, -8.286, -5.507], [-6.374, -5.525, -5.504], [-4.783, -2.761, -5.503], [-4.783, -8.284, -5.5], [-3.187, -5.519, -5.504], [-1.591, -2.765, -5.503], [0.002, -0.003, -5.5], [-1.593, -4.604, -4.876], [-7.97, -4.606, -4.875], [-7.971, -10.125, -4.875], [-6.379, -7.367, -4.876], [-4.782, -4.603, -4.875], [-3.186, -1.844, -4.877], [-3.188, -7.362, -4.877], [-1.594, -4.602, -2.917], [-7.971, -4.602, -2.917], [-7.971, -10.125, -2.917], [-6.377, -7.363, -2.917], [-4.783, -4.602, -2.917], [-3.188, -1.841, -2.917], [-3.188, -7.363, -2.917], [-7.971, -8.284, -2.277], [-6.377, -5.522, -2.277], [-4.783, -2.761, -2.277], [-4.783, -8.284, -2.277], [-3.188, -5.522, -2.277], [-1.594, -2.761, -2.277], [0.0, 0.0, -2.277], [-7.971, -8.284, -0.32], [-6.377, -5.522, -0.32], [-4.783, -2.761, -0.32], [-4.783, -8.284, -0.32], [-3.188, -5.522, -0.32], [-1.594, -2.761, -0.32], [0.0, 0.0, -0.32], [-1.594, -4.602, 0.32], [-7.971, -4.602, 0.32], [-7.971, -10.125, 0.32], [-6.377, -7.363, 0.32], [-4.783, -4.602, 0.32], [-3.188, -1.841, 0.32], [-3.188, -7.363, 0.32], [-1.594, -4.602, 2.277], [-7.971, -4.602, 2.277], [-7.971, -10.125, 2.277], [-6.377, -7.363, 2.277], [-4.783, -4.602, 2.277], [-3.188, -1.841, 2.277], [-3.188, -7.363, 2.277], [-7.971, -8.284, 2.917], [-6.377, -5.522, 2.917], [-4.783, -2.761, 2.917], [-4.783, -8.284, 2.917], [-3.188, -5.522, 2.917], [-1.594, -2.761, 2.917], [0.0, 0.0, 2.917], [-7.97, -8.28, 4.856], [-6.376, -5.519, 4.855], [-4.784, -2.763, 4.86], [-4.783, -8.274, 4.862], [-3.188, -5.524, 4.854], [-1.588, -2.757, 4.862], [0.0, 0.004, 4.853], [-1.598, -4.606, 5.51], [-7.96, -4.592, 5.524], [-7.977, -10.121, 5.513], [-6.384, -7.354, 5.523], [-4.782, -4.61, 5.519], [-3.19, -1.836, 5.497], [-3.181, -7.361, 5.524], [-1.602, -4.617, 7.44], [-3.19, -1.828, 7.426], [-7.99, -10.121, 7.444], [-4.785, -4.623, 7.453], [-7.943, -4.582, 7.46], [-3.175, -7.358, 7.461], [-6.387, -7.341, 7.462], [-1.575, -2.765, 8.03], [-4.801, -2.77, 8.048], [-4.784, -8.262, 8.069], [-7.978, -8.286, 8.122], [-3.194, -5.524, 8.157], [-6.372, -5.51, 8.184], [-7.966, -2.754, 8.185], [-1.602, -2.769, 9.928], [-4.78, -2.747, 9.948], [-4.758, -8.279, 9.987], [-7.982, -8.269, 10.05], [-3.2, -5.573, 10.106], [-6.368, -5.504, 10.146], [-1.601, -8.265, 10.147], [-3.182, -1.846, 10.473], [-1.603, -4.599, 10.693], [-6.384, -7.357, 10.703], [-7.982, -4.614, 10.773], [-7.945, -10.117, 10.78], [-3.208, -7.386, 10.813], [-4.783, -4.549, 10.803], [-0.722, -1.977, 12.423], [-6.106, -7.838, 12.428], [-1.84, -4.158, 12.437], [-7.257, -9.923, 12.442], [-4.277, -4.002, 12.442], [-3.13, -1.826, 12.481], [-3.664, -7.952, 12.705], [-8.993, -10.39, 14.426], [-8.149, -6.265, 14.488], [-5.014, -2.619, 14.56], [-4.216, -4.915, 14.618], [-5.776, -6.739, 14.656], [-1.0, -1.17, 14.661], [-1.791, -5.327, 14.661], [-4.987, -9.011, 14.671], [-6.611, -4.429, 14.671], [-7.411, -8.543, 14.672], [-2.62, -3.056, 14.696], [-3.374, -7.112, 14.862], [-8.573, -8.356, 16.842], [-7.77, -4.21, 16.84], [-4.613, -6.972, 16.898], [-3.805, -2.827, 16.832], [-3.005, -5.087, 16.833], [-2.204, -0.95, 16.836], [-7.005, -6.469, 16.794], [-6.194, -2.332, 16.774], [-2.19, -7.416, 16.875], [-1.408, -3.266, 16.822], [-6.18, -8.794, 16.834], [-5.386, -4.649, 16.842], [-2.22, -4.185, 19.001], [-3.021, -8.333, 19.016], [-6.211, -5.577, 18.991], [-7.005, -9.721, 18.989], [-7.778, -7.414, 19.005], [-6.981, -3.274, 19.008], [-3.793, -6.033, 19.022], [-2.997, -1.893, 19.013], [-1.374, -6.495, 19.019], [-0.585, -2.358, 19.007], [-5.37, -7.892, 19.041], [-4.568, -3.74, 19.017], [-3.407, -7.205, 21.183], [-2.612, -3.06, 21.185], [-7.389, -8.586, 21.167], [-6.588, -4.443, 21.167], [-8.16, -6.247, 21.175], [-8.957, -10.392, 21.179], [-4.175, -4.866, 21.194], [-4.967, -9.014, 21.205], [-1.799, -5.343, 21.178], [-1.002, -1.202, 21.178], [-5.784, -6.725, 21.178], [-4.985, -2.582, 21.179]]}, "structure_relaxed_in_r2scan": {"lattice_angstrom": [[-7.971, -2.761, 0.0], [-1.594, -8.284, 0.0], [-0.911, 2.546, 38.806]], "species": ["Si", "Si", "Si", "V", "Si", "V", "Si", "Si", "V", "V", "Si", "Si", "V", "V", "V", "Si", "Si", "Si", "Si", "Si", "Si", "Si", "Si", "V", "N", "Ga", "Ga", "Ga", "Ga", "Ga", "Ga", "Ga", "N", "N", "N", "N", "N", "N", "Ga", "Ga", "Ga", "Ga", "Ga", "Ga", "Ga", "N", "N", "N", "N", "N", "N", "N", "Ga", "Ga", "Ga", "Ga", "Ga", "Ga", "Ga", "N", "N", "N", "N", "N", "N", "N", "Ga", "Ga", "Ga", "Ga", "Ga", "Ga", "Ga", "N", "N", "N", "N", "N", "N", "N", "Ga", "Ga", "Ga", "Ga", "Ga", "Ga", "Ga", "N", "N", "N", "N", "N", "N", "N", "Ga", "Ga", "Ga", "Ga", "Ga", "Ga", "Ga", "N", "N", "N", "N", "N", "N", "N", "Ga", "Ga", "Ga", "Ga", "Ga", "Ga", "Ga", "N", "N", "N", "N", "N", "N", "N", "Ga", "Ga", "Ga", "Ga", "Ga", "Ga", "Ga", "N", "N", "N", "N", "N", "N", "N", "Ga", "Ga", "Ga", "Ga", "Ga", "Ga", "Ga", "N", "N", "N", "N", "N", "N", "N", "Si", "Si", "Si", "Si", "Si", "V", "V", "Si", "Si", "V", "Si", "V", "V", "V", "Si", "Si", "Si", "Si", "Si", "Si", "Si", "Si", "Si", "Si", "Si", "Si", "Si", "V", "V", "V", "V", "Si", "Si", "Si", "Si", "V", "V", "V", "V", "Si", "Si", "Si", "Si", "Si", "Si", "Si", "Si", "Si", "Si", "Si", "Si", "V", "V", "V", "V"], "cartesian_positions_angstrom": [[-6.727, -6.819, -15.569], [-5.105, -4.91, -15.582], [-1.915, -1.286, -15.434], [-7.499, -4.507, -15.496], [-5.921, -2.659, -15.502], [-8.308, -8.633, -15.486], [-5.904, -9.071, -15.492], [-1.962, -7.693, -15.472], [-3.527, -3.087, -15.534], [-4.337, -7.223, -15.445], [-2.727, -5.409, -15.396], [-1.16, -3.562, -15.459], [-5.937, -5.816, -13.554], [-5.142, -1.713, -13.395], [-1.132, -0.359, -13.246], [-7.471, -7.665, -13.31], [-2.762, -2.218, -13.336], [-9.138, -9.57, -13.392], [-3.568, -6.284, -13.138], [-8.299, -5.407, -13.314], [-4.345, -4.007, -13.364], [-6.732, -3.553, -13.172], [-5.116, -8.126, -13.154], [-1.928, -4.496, -13.092], [-1.553, -4.604, -10.082], [-6.334, -5.523, -10.862], [-7.932, -8.326, -10.72], [-4.789, -2.718, -10.811], [-0.059, -0.038, -10.772], [-1.589, -2.746, -10.686], [-4.722, -8.266, -10.649], [-3.183, -5.508, -10.686], [-6.361, -7.371, -10.065], [-8.012, -10.148, -10.067], [-4.77, -4.56, -10.077], [-3.18, -1.836, -10.041], [-7.947, -4.64, -10.046], [-3.173, -7.327, -9.975], [-7.982, -10.135, -8.119], [-6.373, -7.356, -8.115], [-4.786, -4.585, -8.133], [-7.956, -4.611, -8.114], [-3.191, -1.841, -8.094], [-3.179, -7.354, -8.056], [-1.585, -4.6, -8.095], [-3.188, -5.5, -7.455], [-1.59, -2.761, -7.459], [-7.968, -8.287, -7.468], [-4.786, -8.282, -7.449], [-4.789, -2.753, -7.459], [-6.363, -5.523, -7.458], [-7.967, -2.772, -7.443], [-7.97, -8.284, -5.515], [-6.372, -5.522, -5.514], [-4.785, -2.76, -5.514], [-4.785, -8.283, -5.506], [-3.189, -5.512, -5.508], [-1.591, -2.76, -5.51], [0.004, -0.003, -5.504], [-1.591, -4.6, -4.863], [-7.968, -4.604, -4.862], [-7.97, -10.121, -4.862], [-6.379, -7.362, -4.864], [-4.783, -4.599, -4.861], [-3.188, -1.842, -4.865], [-3.188, -7.359, -4.866], [-1.594, -4.602, -2.917], [-7.971, -4.602, -2.917], [-7.971, -10.125, -2.917], [-6.377, -7.363, -2.917], [-4.783, -4.602, -2.917], [-3.188, -1.841, -2.917], [-3.188, -7.363, -2.917], [-7.971, -8.284, -2.277], [-6.377, -5.522, -2.277], [-4.783, -2.761, -2.277], [-4.783, -8.284, -2.277], [-3.188, -5.522, -2.277], [-1.594, -2.761, -2.277], [0.0, 0.0, -2.277], [-7.971, -8.284, -0.32], [-6.377, -5.522, -0.32], [-4.783, -2.761, -0.32], [-4.783, -8.284, -0.32], [-3.188, -5.522, -0.32], [-1.594, -2.761, -0.32], [0.0, 0.0, -0.32], [-1.594, -4.602, 0.32], [-7.971, -4.602, 0.32], [-7.971, -10.125, 0.32], [-6.377, -7.363, 0.32], [-4.783, -4.602, 0.32], [-3.188, -1.841, 0.32], [-3.188, -7.363, 0.32], [-1.594, -4.602, 2.277], [-7.971, -4.602, 2.277], [-7.971, -10.125, 2.277], [-6.377, -7.363, 2.277], [-4.783, -4.602, 2.277], [-3.188, -1.841, 2.277], [-3.188, -7.363, 2.277], [-7.971, -8.284, 2.917], [-6.377, -5.522, 2.917], [-4.783, -2.761, 2.917], [-4.783, -8.284, 2.917], [-3.188, -5.522, 2.917], [-1.594, -2.761, 2.917], [0.0, 0.0, 2.917], [-7.971, -8.282, 4.864], [-6.378, -5.522, 4.862], [-4.785, -2.766, 4.866], [-4.784, -8.278, 4.87], [-3.188, -5.527, 4.86], [-1.59, -2.76, 4.871], [-0.001, 0.001, 4.861], [-1.599, -4.609, 5.505], [-7.961, -4.595, 5.517], [-7.976, -10.123, 5.503], [-6.384, -7.356, 5.517], [-4.781, -4.612, 5.51], [-3.192, -1.84, 5.491], [-3.182, -7.362, 5.517], [-1.603, -4.619, 7.448], [-3.193, -1.834, 7.434], [-7.987, -10.123, 7.446], [-4.785, -4.626, 7.457], [-7.946, -4.585, 7.47], [-3.179, -7.363, 7.47], [-6.381, -7.346, 7.471], [-1.58, -2.766, 8.02], [-4.8, -2.775, 8.041], [-4.783, -8.274, 8.058], [-7.976, -8.287, 8.103], [-3.196, -5.527, 8.146], [-6.371, -5.512, 8.166], [-7.963, -2.751, 8.159], [-1.622, -2.774, 9.933], [-4.794, -2.76, 9.961], [-4.754, -8.301, 10.012], [-7.974, -8.262, 10.048], [-3.197, -5.584, 10.119], [-6.368, -5.506, 10.148], [-1.594, -8.249, 10.144], [-3.208, -1.875, 10.482], [-1.597, -4.601, 10.674], [-6.367, -7.356, 10.657], [-7.991, -4.605, 10.71], [-7.924, -10.105, 10.754], [-3.205, -7.401, 10.779], [-4.778, -4.558, 10.8], [-0.688, -1.967, 12.379], [-6.101, -7.816, 12.42], [-1.851, -4.158, 12.439], [-7.392, -9.796, 12.485], [-4.291, -4.091, 12.49], [-3.082, -1.855, 12.507], [-3.633, -7.984, 12.732], [-8.858, -10.405, 14.366], [-7.92, -6.285, 14.064], [-4.865, -2.626, 14.496], [-4.032, -4.933, 14.681], [-5.609, -6.741, 14.59], [-0.879, -1.176, 14.648], [-1.615, -5.332, 14.652], [-4.893, -9.022, 14.666], [-6.485, -4.431, 14.704], [-7.26, -8.526, 14.74], [-2.423, -3.061, 14.648], [-3.19, -7.122, 14.85], [-8.436, -8.374, 16.841], [-7.643, -4.234, 16.811], [-4.478, -6.98, 16.876], [-3.664, -2.853, 16.789], [-2.849, -5.116, 16.841], [-2.058, -0.966, 16.801], [-6.872, -6.497, 16.74], [-6.065, -2.361, 16.723], [-2.046, -7.44, 16.898], [-1.267, -3.296, 16.824], [-6.035, -8.817, 16.851], [-5.246, -4.671, 16.814], [-2.068, -4.22, 19.001], [-2.881, -8.369, 19.0], [-6.059, -5.615, 18.954], [-6.862, -9.767, 18.956], [-7.623, -7.45, 18.988], [-6.839, -3.31, 18.987], [-3.641, -6.07, 19.014], [-2.851, -1.933, 18.98], [-1.234, -6.524, 19.011], [-0.437, -2.392, 18.975], [-5.224, -7.921, 19.01], [-4.419, -3.782, 18.972], [-3.265, -7.231, 21.172], [-2.471, -3.087, 21.17], [-7.242, -8.621, 21.131], [-6.43, -4.483, 21.137], [-8.022, -6.287, 21.156], [-8.821, -10.433, 21.135], [-4.039, -4.907, 21.171], [-4.82, -9.06, 21.147], [-1.66, -5.373, 21.16], [-0.852, -1.236, 21.123], [-5.638, -6.768, 21.144], [-4.834, -2.625, 21.114]]}}], "notes_on_the_results": {"notes": ["at electron barriers under 0.29 eV the Fermi level is inside r²SCAN's own conduction band, whose electrons may hold the barrier up"]}, "run_times": ["structure search with the learned potential PET-MAD, 2 runs (205 to 217 atoms): 1,125 to 1,142 s each on 16 vCPUs (AMD EPYC).", "r²SCAN relaxation in our DFT code, 2 runs (205 to 217 atoms): 623 to 683 s each on 16 vCPUs (AMD EPYC).", "r²SCAN single point in our DFT code (217 atoms): 1,839 s on 16 vCPUs (AMD EPYC).", "r²SCAN single point in our DFT code (205 atoms): 366 s on 16 vCPUs (AMD EPYC)."]}